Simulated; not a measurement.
{"formula": "CaZr2TeO8", "space_group": "Cmmm", "property": "point defect", "of": {"defect": "N on O's site", "site": ["O", "4j", 0, 0.285, 0.5]}, "method": {"name": "DD-RSH-CAM supercell at one k-point, with the atoms held where r²SCAN left them after a search in PBEsol, and corrected for its size", "program": "VASP 6.6.1, with our DFT code for the band gap and the permittivities, and pydefect 0.10.1 for the correction", "known_error": "Four deep acceptors' levels were 0.4 to 1.2 eV deeper than measured."}, "notes": ["Charges from +1 to −1 were calculated, in a supercell of 48 atoms whose images lie 9.5 Å apart. There, at one mean-value k-point, away from Γ, VASP relaxed twelve defect structures with PBEsol, and then, with r²SCAN, the best at each charge that the defect held. A relaxation stops, often at its first step in the second functional, once it is predicted to gain under 4 meV more in the first or 8 meV in the second, and that gain is counted. One that runs out of steps may have up to 50 meV left. The size correction (after Kumagai and Oba) uses a static permittivity of 15.9 to 19.2 by axis. Of three sites it is on the one that is lowest at a charge of −1, by 0.13 and 0.64 eV in PBEsol. Its other charges were started only there, and on another site its levels may differ.", "VASP then ran DD-RSH-CAM on three of the defect's structures and on the perfect cell, with the atoms held. Those are the states that were stable in r²SCAN or might become so, and the hybrid hasn't tested any other charge. The valence-band top is the perfect cell's highest level, moved by r²SCAN's step from its k-point to the true top, and the gap of 5.5 eV is DD-RSH-CAM's by our DFT code. These values leave out spin–orbit coupling, which hardly changes the ground state's gap. DD-RSH-CAM's share of exact exchange falls from 100% at short range to 24% at long range, which is the inverse of the crystal's electronic permittivity, and is half way between at 0.3 Å. Where a band edge is made of d levels whose shell isn't full, DD-RSH-CAM's gap can be far too wide: by 1 to 3 eV in the monoxides from MnO to NiO (Liu et al., 2020, J. Phys.: Condens. Matter 32, 015502). In our tests it is 0.7 eV too wide in TiO₂, whose shell is empty, and in LiCoO₂, whose cobalt has no moment, it is 6.5 eV where HSE06 gives 4.2.", "Each charge's spin was chosen at a k-point that splits degenerate levels, and in PBEsol unless another came close there, so a higher one may be the true one. Only the nearest neighbours are listed, so longer bonds may be left out.", "The remaining notes are on the crystal's structure and ground state.", "The gap in r²SCAN is typically 20 to 30% too narrow, by our tests."], "structure": {"cell": {"a": 6.759, "b": 6.889, "c": 6.605}, "sites": [["Ca", "2a", 0, 0, 0], ["Zr", "4l", 0, 0.5, 0.2442], ["Te", "2d", 0, 0, 0.5], ["O", "4i", 0, 0.3204, 0], ["O", "4j", 0, 0.285, 0.5], ["O", "8o", 0.195, 0, 0.2894]], "relaxed_in": "r²SCAN", "starting_structure": "a calculated one from the Alexandria database"}, "values": {"host_band_gap_eV": 5.46, "stable_charges": [1, 0, -1], "transition_levels": [{"charges": "+1/0", "above_valence_band_eV": 2.18, "below_conduction_band_eV": 3.28}, {"charges": "0/-1", "above_valence_band_eV": 3.61, "below_conduction_band_eV": 1.84}]}, "ground_state": {"method": "r²SCAN", "program": "our DFT code", "energy_above_hull_meV_per_atom": 63, "magnetic_order": "none"}, "notes_on_the_results": {"notes": ["As the Fermi level rises through the gap, the defect's charge goes from +1 to 0, then −1. (+1/0) lies 2.18 eV above the valence-band top and 3.28 eV below the conduction-band bottom. (0/−1) lies 3.61 eV above the valence-band top and 1.84 eV below the conduction-band bottom.", "Counting from the valence-band top, the study from r²SCAN's energies, in HSE06's gap of 3.9 eV, has (+1/0) at 1.05 eV; (0/−1) at 2.37 eV. That puts (+1/0) 2.89 eV and (0/−1) 1.57 eV below HSE06's conduction-band bottom.", "At a charge of −1, it has 1 Te at 1.94 Å and 2 Zr at 2.15 Å, where O had 1 Te at 1.96 Å and 2 Zr at 2.25 Å. At a charge of 0, with one unpaired electron and 81% of the atoms' spin on one N, it has 1 Te at 2.01 Å and 2 Zr at 2.30 Å, where O had 1 Te at 1.96 Å and 2 Zr at 2.25 Å. At a charge of +1, with two unpaired electrons and 82% of the atoms' spin on one N, it has 1 Te at 2.08 Å and 2 Zr at 2.49 Å, where O had 1 Te at 1.96 Å and 2 Zr at 2.25 Å."]}, "run_times": {"this_property": ["Our DFT code, r²SCAN DFPT permittivity and Born charges with their ground state (12 atoms, 72 k-points, further k-points of its own for the field's response): 7 s on 16 vCPUs (AMD EPYC).", "Our DFT code, RPA@r²SCAN dielectric matrix at one q-point with its ground state (12 atoms, 4 k-points, 642 empty bands, 150 eV screening cutoff): 7 s on 16 vCPUs (AMD EPYC).", "Our DFT code, DD-RSH-CAM single point (12 atoms, 64 k-points): 58 s on 16 vCPUs (Intel Xeon).", "Our DFT code, r²SCAN single point (12 atoms, 72 k-points): 8 s on 4 vCPUs (Intel Xeon).", "Our DFT code, HSE06 single point (12 atoms, 64 k-points): 36 s on 16 vCPUs (Intel Xeon).", "Our DFT code, r²SCAN single point with band energies (12 atoms, 108 k-points, bands at 4 k-points): 10 s on 4 vCPUs (Intel Xeon).", "Our DFT code, r²SCAN DFPT Γ-point phonons, permittivity and Born charges with their ground state (12 atoms, 72 k-points, further k-points of its own for the field's response): 27 s on 16 vCPUs (AMD EPYC).", "pydefect, finite-size charge corrections, 13 runs: 1 to 3 s each on 4 vCPUs (AMD EPYC), summing to 29 s.", "Its runs, timed or not, include those on the perfect crystal, and the semilocal search for the defect's structures."]}}